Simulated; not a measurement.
{"formula": "K2NaPdF6", "space_group": "I4/mmm", "property": "relaxed structure and formation energy", "method": {"name": "r²SCAN", "program": "dft", "known_error": "On oxides and halides in our tests, it missed measured formation enthalpies by 0.07 eV per atom and volumes by 1% on average. Its competing phases and elements may have used any of our builds. Put on one zero, their energies agreed within 0.13 meV per atom in nine of ten, but about one magnetic run in fifty ended in another state."}, "notes": ["A learned potential took the relaxation's first steps, and DFT finished it. No distortion of lower symmetry was looked for, except any that an order of spins or orbitals brings, so the crystal may be unstable against one.", "The hull is built from a list of measured and predicted phases of these elements, in the same method. Most of those were relaxed by a learned potential and then loosely by DFT, which in a few left the potential's cell as it was.", "In our tests the cohesive energies of 22 transition metals missed by 0.4 eV per atom on average, and a compound carries its elements' errors in proportion.", "A label such as F1 counts that element's sites, in the structure's order.", "The formation energy is relative to bcc K, bcc Na, fcc Pd (ferromagnetic in r²SCAN, unlike the real metal; the moments lower that metal by about 10 meV per Pd atom) and F₂ molecules.", "The relaxed crystal is itself among the listed phases, one from the Materials Project.", "Its gap is called direct or indirect in the zone of the magnetic cell, which is twice as large as the crystal's primitive cell and folds its bands.", "r²SCAN can choose the wrong magnetic order, or give one to a crystal that really has none."], "caution": "Some of these results are doubtful; see the notes after them.", "structure": {"cell": {"a": 5.857, "c": 8.699}, "sites": [["K", "4d", 0, 0.5, 0.25], ["Na", "2a", 0, 0, 0], ["Pd", "2b", 0, 0, 0.5], ["F", "4e", 0, 0, 0.2516], ["F", "8h", 0.2641, 0.2641, 0]], "relaxed_in": "r²SCAN", "before_relaxation": {"source": "a calculated one from the Materials Project", "space_group": "I4/mmm", "cell": {"a": 5.992, "c": 8.915}, "sites": [["K", "4d", 0, 0.5, 0.25], ["Na", "2a", 0, 0, 0], ["Pd", "2b", 0, 0, 0.5], ["F", "4e", 0, 0, 0.2531], ["F", "8h", 0.2653, 0.2653, 0]]}}, "values": {"formation_energy_eV_per_atom": -2.479, "energy_above_hull_meV_per_atom": 0, "cohesive_energy_eV_per_atom": 3.69, "band_gap_eV": 0.91, "gap_is_direct": false, "least_direct_gap_eV": 0.97, "density_g_per_cm3": 3.58, "volume_Å3_per_atom": 14.92, "magnetic_order": "antiferromagnetic", "kind_of_order_is_decided_in_this_method": false, "net_moment_μB_per_formula_unit": 0.0, "dimensions_of_bonding": 3, "is_polar": false, "nearest_neighbours_Å": {"Pd–F": 1.95, "Na–F": 2.19, "K–F": 2.93}, "neighbours": {"K": "12 F (4 at 2.93 and 8 at 3.01 Å) [KF₁₂ cuboctahedron]", "Na": "6 F at 2.19 Å [NaF₆ octahedron]", "Pd": "6 F (4 at 1.95 and 2 at 2.16 Å)", "F1": "1 Pd at 2.16 Å, 1 Na at 2.19 Å and 4 K at 2.93 Å", "F2": "1 Pd at 1.95 Å, 1 Na at 2.19 Å and 4 K at 3.01 Å"}, "shortest_distances_of_other_pairs_Å": {"K–Na": 3.65, "K–Pd": 3.65}, "lowest_mixture_of_other_formulas": [{"formula": "K2PdF6", "space_group": "P-3m1", "share_of_atoms": 0.45, "formation_energy_eV_per_atom": -2.335, "structure_is_from": "the Materials Project"}, {"formula": "K2PdF4", "space_group": "C2/m", "share_of_atoms": 0.35, "formation_energy_eV_per_atom": -2.387, "structure_is_from": "the Materials Project"}, {"formula": "NaF", "space_group": "Fm-3m", "share_of_atoms": 0.2, "formation_energy_eV_per_atom": -2.951, "structure_is_from": "the Materials Project"}], "energy_above_that_mixture_meV_per_atom": -2}, "measured": ["Measured: density 3.56 g/cm³ (tetragonal, calculated from X-ray cell)."], "notes_on_the_results": {"notes": ["The lowest orders that were compared lie within 1 meV per magnetic atom of each other, so in this method the crystal would order only below about 10 K, if at all, unless other pairs of spins couple more strongly.", "Through its 6 F, Na shares corners with 6 Pd. Through its 6 F, Pd shares corners with 6 Na. That count leaves out K.", "Learned potentials relaxed some other structures of this formula and put them higher, and DFT didn't calculate them, so one may still be lower. The nearest is in space group Fm-3m, and is estimated to lie about 25 meV per atom higher.", "The magnetic order is undecided, since the lowest states are too close to rank with confidence.", "Without a U, the gap in r²SCAN of a compound with moments on an open d shell can be several times too narrow."]}, "run_times": {"relaxation_and_ground_state": ["The learned potential PET-MAD, first guess at the structure, which DFT may not use (10 atoms): 11 s on 4 vCPUs (Intel Xeon).", "r²SCAN single point, 9 runs: from 5 s (10 atoms, 75 k-points, light settings) to 20 s (10 atoms, 8×8×8 k-mesh, spin-polarised) on 4 vCPUs, summing to 93 s.", "r²SCAN single point, 2 runs (20 atoms, spin-polarised): 8 s (150 k-points) and 10 s (64 k-points, light settings) on 16 vCPUs.", "r²SCAN relaxation (10 atoms, 75 k-points, spin-polarised, 7 steps): 14 s on 4 vCPUs (AMD EPYC).", "r²SCAN relaxation, 3 runs (10 atoms, spin-polarised, 2 steps): from 4 s (5×5×5 k-mesh) to 19 s (300 k-points) on 16 vCPUs, summing to 31 s.", "r²SCAN single point with band energies, 2 runs (20 atoms, 150 k-points, spin-polarised): 18 s (bands at 64 k-points) and 20 s (bands at 22 k-points) on 16 vCPUs (Intel Xeon).", "Together these used 31 vCPU-minutes."]}}